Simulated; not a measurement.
{"formula": "Ba4Mn2PtO10", "space_group": "Cmce", "property": "effective masses", "method": {"name": "r²SCAN+U without spin–orbit coupling or phonons, as the bare bands' conductivity masses, averaged over each edge's carriers at 300 K", "program": "The DFT code and BoltzTraP2 26.3.1"}, "notes": ["A carrier's mass is the harmonic mean over directions.", "The distance to the next band is the least at one k-point, among the states within 0.1 eV of the edge.", "Spin–orbit coupling on its heavy atoms can change the masses markedly.", "The moments are held in their order, which a real crystal may have lost at 300 K. Another order, even of nearly the same energy, can halve or double a heavy mass.", "Values are capped at 50 mₑ. A heavier mass is only rough, and the interpolation's noise can make it far too light.", "These masses can depend strongly on the U, and with the same U two codes differed by a quarter in one of our tests. Real carriers in such a crystal may hop as small polarons, which are left out.", "The remaining notes are on the crystal's structure and ground state.", "In our tests on oxides, the gap in r²SCAN with a U missed measured ones by 0.5 eV on average, and was about as often too wide as too narrow.", "With spin–orbit coupling a gap in r²SCAN+U is usually too narrow, so it needn't be nearer the real one than the gap without.", "r²SCAN+U can choose the wrong magnetic order, or give one to a crystal that really has none."], "caution": "Some of these results are doubtful; see the notes after them.", "values": {"electron_mass_mₑ": 6.1, "electron_masses_by_direction_mₑ": {"along c": 3.0, "along a": 6.6, "along b": "over 50"}, "electron_density_of_states_mass_mₑ": 7.0, "effective_density_of_conduction_states_at_300_K_per_cm3": 4.7e+20, "conduction_bottom_at": "Γ", "distance_to_the_next_conduction_band_of_its_spin_eV": 0.0, "hole_mass_mₑ": 7.1, "hole_masses_by_direction_mₑ": {"along a": 3.8, "along b": 13, "along c": 13}, "hole_density_of_states_mass_mₑ": 9.9, "effective_density_of_valence_states_at_300_K_per_cm3": 7.8e+20, "valence_top_at": "Γ", "distance_to_the_next_valence_band_of_its_spin_eV": 0.0}, "structure": {"cell": {"a": 5.689, "b": 13.194, "c": 13.088}, "sites": [["Ba", "8f", 0, 0.0326, 0.3575], ["Ba", "8f", 0, 0.239, 0.1141], ["Mn", "8f", 0, 0.1313, 0.844], ["Pt", "4a", 0, 0, 0], ["O", "8e", 0.25, 0.3782, 0.25], ["O", "8f", 0, 0.0301, 0.1516], ["O", "8f", 0, 0.2322, 0.3468], ["O", "16g", 0.2216, 0.1111, 0.9567]], "relaxed_in": "r²SCAN+U (U = 1.7 eV on Mn)", "starting_structure": "a guess, made by putting other elements into another crystal's structure, and relaxing or resizing it with learned potentials"}, "ground_state": {"method": "r²SCAN+U", "program": "dft", "energy_above_hull_meV_per_atom": 0, "magnetic_order": "antiferromagnetic"}, "notes_on_the_results": {"notes": ["Electrons, whose edge lies at Γ: 3.05 mₑ along c, 6.56 along a and 71 along b, with a harmonic mean of 6.07. Their density-of-states mass, with all bands and valleys, is 7.04 mₑ. At the edge's own wavevector, the next band of its spin lies 0.19 eV higher. Among the states within 0.1 eV of the edge, that vertical distance falls to zero.", "The remaining notes are on the crystal's structure and ground state.", "The ground state's band edges weren't searched for again with spin–orbit coupling, so its gap with that may be too wide."], "on_the_method": {"known_error": "We have no test on magnets or on bands as narrow as its electrons' and holes', whose masses depend strongly on the functional and the U, and whose real carriers often hop as small polarons."}}, "run_times": {"this_property": ["r²SCAN+U single point with band energies, 6 runs (34 atoms, 80 k-points, spin-polarised): from 46 s (bands at 2 k-points) to 7.1 min (bands at 320 k-points) on 16 vCPUs (AMD EPYC), summing to 21 min.", "BoltzTraP2, band interpolation and Boltzmann transport (34 atoms, 24 bands, 285 irreducible k-points): 7 s on 4 vCPUs (Intel Xeon).", "Together these used 5.7 vCPU-hours."]}}